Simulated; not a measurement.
{"formula": "CoPd2Se4", "space_group": "C2/m", "property": "magnetic ground state among collinear orders", "method": {"name": "r²SCAN", "program": "dft", "known_error": "On metals of V to Ni other than oxides and halides in our tests, it told rightly whether a magnet has a net moment or is an antiferromagnet in 82 of 96, made strong magnets' net moments 14% too large on average, and gave moments to 13 of 22 that have no magnetic order. Its competing phases and elements may have used any of our builds. Put on one zero, their energies agreed within 0.13 meV per atom in nine of ten, but about one magnetic run in fifty ended in another state."}, "notes": ["The moments are spins alone, and a site's is that within a sphere whose radius is about 0.4 of its atom's shortest bond.", "A label such as Se2 counts that element's sites, in the structure's order.", "The polarisation is averaged over about 0.1 eV.", "Moments that are too large can reverse the polarisation's sign, as they do in iron.", "In our tests r²SCAN made most magnetic metals' net moments too large, a few by over half. A weak moment can be several times too large, and even a large one may not be real.", "Without a U, r²SCAN can turn an insulating sulfide or selenide with moments into a metal, as r²SCAN did GaV₄S₈ in our tests, though most such metals had no gap in HSE06 either."], "caution": "Some of these results are doubtful; see the notes after them.", "values": {"magnetic_order": "ferromagnetic", "kind_of_order_is_decided_in_this_method": false, "net_moment_μB_per_formula_unit": 0.87, "magnetisation_T": 0.079, "site_moments_μB": {"Co": 1.07, "Se2": -0.07}, "spin_polarisation_at_fermi_level_percent": 10, "list_of_orders": [{"order": "parallel spins", "energy_meV_per_magnetic_atom": 0}, {"order": "spins opposed in all of the Co–Co pairs at 3.74 Å, all at 6.35 Å and half at 6.49 Å", "energy_meV_per_magnetic_atom": 3.8}, {"order": "spins opposed in none of the Co–Co pairs at 3.74 Å, all at 6.35 Å and none at 6.49 Å", "energy_meV_per_magnetic_atom": 5.2}, {"order": "spins opposed in none of the Co–Co pairs at 3.74 Å, none at 6.35 Å and all at 6.49 Å", "energy_meV_per_magnetic_atom": 11.2}]}, "structure": {"cell": {"a": 12.438, "b": 3.735, "c": 6.346, "beta": 119.51}, "sites": [["Co", "2a", 0, 0, 0], ["Pd", "4i", 0.2652, 0, 0.2904], ["Se", "4i", 0.107, 0, 0.4345], ["Se", "4i", 0.3738, 0, 0.0283]], "relaxed_in": "r²SCAN", "starting_structure": "a calculated one from the Alexandria database"}, "ground_state": {"method": "r²SCAN", "program": "dft", "energy_above_hull_meV_per_atom": 95}, "notes_on_the_results": {"notes": ["By their coarse meshes of k-points, the list's energies can be several meV off.", "The magnetic order is undecided, since the lowest states are too close to rank with confidence. One of them has opposed spins and no net moment, and the values are for another.", "This is the lowest state found from 13 collinear starts. The list's distances and energies, per Co, are from rougher runs with fewer k-points, on the structure relaxed from parallel spins. With the two compared states relaxed and with the full k-points, the best other state (spins opposed in none of the pairs at 3.74 Å, all at 6.35 Å and none at 6.49 Å) lies 2.6 meV per Co higher. The list leaves out further states, from +17.2 up.", "The best other state has relaxed into a structure that differs from the ground state's by a strain of up to 1.6% and shifts of up to 0.05 Å. A start with parallel spins that is relaxed from there reaches no clearly lower form."]}}